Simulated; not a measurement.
{"material": "amorphous SiO₂/largely crystalline HfO₂ with an oxide layer of 75% Na and 25% Mo", "family": "dipole layers between amorphous silica and largely crystalline hafnia", "design": {"dopant": "Na", "codopant": "Mo", "share": 25}, "added_cations_1e14_per_cm2": {"Mo": 1.81, "Na": 5.44}, "method": "Learned potentials made this structure. NEP89 quenched the two films, and PET-MAD relaxed them, and then, with every mass set to 25 u, melted the middle of the stack at 5000 K, held it at 3200 K for 4.5 ps, cooled it to 1400 K in 9 ps and then to 100 K, and relaxed it. r²SCAN at 500 eV (PAW, Γ point, dipole correction) then relaxed it for up to 12 steps, towards 0.12 eV/Å. Atoms tagged 0 stayed where the potentials put them, and those tagged 2 moved as one body. The undoped stacks' and crystalline oxides' values were calculated beforehand in the DFT code, with the same PAW files. A threshold shift is the vacuum step of a blank, which is the same stack with a layer of HfO₂, less this stack's.", "check_against_measurements": "This method missed its check: for six elements, differences between mean shifts were 0.32 V off, where 0.25 was allowed and predicting no change gives 0.44. That supports a large change's direction, and not its size. The other quantities are unchecked. No measured shift was compared for Mo. No measured shift was compared for Na.", "limits": "There is no silicon channel, gate metal or fixed charge, and the layer was put at the interface by hand. The potentials have no explicit long-range electrostatics. PET-MAD's energies favour large dipoles more than r²SCAN's do, so it probably exaggerates differences between layers. The slab's free faces can set its gap. The melt's height is fixed by an assumed volume for each oxide, which the added thickness mostly repeats.", "note": "This is one small glass. Its step scatters from glass to glass by 0.6 to 1.2 V, depending on the layer, so only the mean of many is a prediction. A state's shares are as the DFT code divides it among the atoms, and another division would give other shares.", "zero_of_the_shifts": "The blank only adds HfO₂ to HfO₂, which should shift nothing, yet its vacuum step lies 0.26 ± 0.05 V from that of the stack with no layer, for an unknown cause. So the zero of these shifts is unsure by about that much, and those from the blank were mostly more negative than the measured ones.", "threshold_shift_of_all_cells_V": {"mean": -1.388, "standard_error": 0.07, "cells": 127, "mean_from_the_stack_with_no_layer": -1.122}, "r2SCAN": {"vacuum_step_hafnia_less_silica_eV": -0.614, "slab_gap_eV": 2.405, "highest_filled_state_shares": {"O": 0.95, "Si": 0.0, "Hf": 0.04, "Na": 0.0, "Mo": 0.0}, "lowest_empty_state_shares": {"O": 0.37, "Si": 0.01, "Hf": 0.02, "Na": 0.0, "Mo": 0.6}, "threshold_shift_V": -0.531, "largest_force_left_eV_per_angstrom": 0.085, "dopants": {"Mo": {"effective_coordination_number": 4.24, "oxygen_bond_angstrom": 1.792, "share_of_its_oxygens_on_Si": 0.22, "share_of_its_oxygens_on_Hf": 0.44}, "Na": {"effective_coordination_number": 3.97, "oxygen_bond_angstrom": 2.363, "share_of_its_oxygens_on_Si": 0.4, "share_of_its_oxygens_on_Hf": 0.6}}, "Si_O_Si_bridges": 43, "oxygens_on_one_Si": 10, "O_O_bonds": 0}, "structure_from_the_learned_potentials": {"cell_angstrom": [10.5, 10.5, 29.0], "elements": "O O O O O O O O O Si O O Si Si O Si Si Si O O O O O O O Si O O O O O Si O O O O O O O O O O Si Si Si O Si O O O Si O O O Si Si O O Si Si Si O Si O Si Si O O Si O Si Si O Hf O O Hf Hf Hf O O Hf Hf O O O O Hf O O O O Hf Hf Hf Hf Hf O O O O Hf Hf O O O Hf O Hf O O O Hf Hf O O Hf O O Hf O Hf O O O Hf Hf O O O O O O Hf O O O O O O O O O O Na O Na O O Mo Mo O O O O O Na Na Na O Na", "tags": "01101110110101000101001000100111001000011100110111111101000100000100111121112212122111121122111111222112222212221121222222121221111122122212111111111111111111111", "positions_angstrom": [[2.528, 2.356, 7.872], [2.694, 7.688, 11.084], [9.643, 0.908, 10.452], [9.384, 2.866, 5.599], [2.604, 2.48, 12.5], [1.286, 4.735, 11.412], [9.514, 7.232, 14.945], [5.701, 1.542, 8.257], [4.315, 2.335, 10.523], [1.571, 7.942, 9.959], [9.777, 0.232, 5.869], [0.382, 6.992, 10.455], [1.121, 2.605, 8.646], [9.796, 1.304, 12.038], [4.651, 5.591, 5.329], [5.046, 5.304, 8.483], [5.757, 1.38, 6.644], [9.925, 9.919, 9.854], [10.267, 6.33, 7.684], [8.305, 1.486, 12.71], [6.161, 8.542, 7.987], [0.676, 4.146, 8.489], [6.843, 10.051, 11.944], [8.3, 8.687, 6.317], [2.06, 7.514, 8.47], [2.782, 2.344, 6.253], [6.22, 0.015, 15.867], [6.246, 7.569, 5.544], [6.214, 5.723, 7.452], [9.075, 8.995, 10.868], [0.993, 9.463, 9.949], [10.406, 5.637, 11.146], [2.756, 3.814, 5.565], [6.211, 10.37, 6.17], [6.875, 1.894, 10.496], [10.495, 1.789, 7.804], [9.468, 9.701, 8.323], [2.093, 6.323, 6.16], [4.251, 1.66, 6.031], [4.608, 9.109, 10.171], [1.422, 2.32, 10.191], [6.84, 7.823, 10.44], [6.706, 8.83, 6.49], [8.045, 3.649, 6.185], [6.866, 1.197, 11.962], [4.472, 4.264, 12.498], [3.29, 5.213, 6.148], [7.91, 7.81, 12.878], [10.425, 2.798, 12.258], [4.813, 6.618, 9.384], [4.322, 2.761, 12.102], [5.693, 4.036, 9.252], [0.378, 0.316, 12.67], [9.692, 5.878, 12.549], [1.117, 7.121, 7.199], [5.282, 1.312, 15.752], [1.428, 1.684, 5.604], [7.371, 4.934, 5.357], [9.78, 4.975, 8.451], [1.362, 3.115, 11.59], [6.162, 5.963, 5.846], [6.855, 2.518, 6.209], [9.676, 9.382, 6.752], [8.59, 4.231, 7.625], [10.389, 1.69, 6.173], [5.588, 8.055, 9.43], [3.717, 4.89, 7.678], [0.492, 8.458, 6.507], [7.653, 8.674, 11.524], [9.37, 5.051, 10.029], [5.634, 2.454, 9.583], [8.758, 6.617, 13.647], [3.542, 9.076, 23.671], [5.318, 6.31, 19.334], [1.279, 8.307, 19.176], [4.993, 8.116, 12.843], [1.793, 2.675, 23.241], [1.794, 7.924, 23.238], [2.489, 1.593, 16.594], [7.045, 6.635, 23.607], [3.502, 5.367, 20.078], [3.542, 5.26, 22.14], [5.294, 7.923, 23.239], [2.222, 10.206, 17.206], [7.105, 1.864, 18.281], [1.206, 1.148, 15.16], [7.109, 5.213, 19.982], [0.047, 0.01, 22.14], [2.472, 3.588, 15.82], [6.097, 2.738, 15.557], [0.041, 3.826, 23.664], [5.292, 9.39, 21.851], [0.919, 2.486, 19.932], [5.275, 1.188, 19.45], [3.004, 9.379, 18.773], [6.76, 9.232, 17.612], [2.163, 0.501, 13.586], [7.887, 4.42, 17.305], [0.044, 6.636, 23.607], [3.545, 1.386, 23.613], [1.794, 4.14, 21.849], [8.613, 1.0, 19.305], [8.337, 6.274, 16.334], [8.796, 9.394, 21.847], [1.796, 1.413, 21.659], [8.797, 6.665, 21.653], [8.793, 2.673, 23.234], [0.044, 9.078, 23.665], [5.99, 3.498, 17.564], [7.041, 3.824, 23.66], [5.29, 1.411, 21.653], [7.045, 1.384, 23.604], [8.849, 4.835, 19.096], [1.907, 6.449, 19.431], [5.293, 6.662, 21.655], [3.711, 7.522, 18.871], [5.292, 2.674, 23.234], [8.793, 4.143, 21.846], [8.799, 1.414, 21.651], [0.043, 5.259, 22.139], [1.796, 6.662, 21.655], [7.044, 0.008, 22.138], [1.722, 5.863, 17.484], [3.544, 3.827, 23.666], [1.915, 6.03, 14.59], [7.043, 5.26, 22.138], [3.544, 0.009, 22.144], [0.282, 5.067, 19.983], [2.489, 9.031, 13.336], [7.078, 7.785, 16.281], [5.35, 5.369, 17.599], [3.47, 0.329, 20.07], [1.796, 9.388, 21.847], [8.795, 7.926, 23.235], [6.975, 0.135, 20.095], [3.543, 6.635, 23.61], [0.044, 1.385, 23.61], [5.291, 4.141, 21.844], [6.585, 7.809, 18.989], [7.044, 9.076, 23.664], [4.99, 9.945, 18.259], [8.635, 9.915, 18.068], [9.272, 6.513, 18.091], [3.788, 0.24, 12.123], [8.884, 8.086, 19.775], [7.772, 5.53, 14.38], [8.49, 3.161, 14.977], [5.622, 1.894, 12.76], [9.562, 2.876, 19.18], [1.441, 5.036, 15.91], [3.796, 8.977, 11.971], [5.079, 3.109, 19.289], [4.544, 1.779, 17.203], [3.86, 1.082, 14.917], [10.22, 4.636, 15.818], [0.092, 0.636, 19.969], [5.724, 4.633, 14.225], [6.489, 8.909, 14.366], [0.149, 9.08, 17.08], [1.864, 2.437, 18.327], [3.015, 5.913, 12.591]]}, "structure_after_r2SCAN": {"cell_angstrom": [10.5, 10.5, 29.0], "elements": "O O O O O O O O O Si O O Si Si O Si Si Si O O O O O O O Si O O O O O Si O O O O O O O O O O Si Si Si O Si O O O Si O O O Si Si O O Si Si Si O Si O Si Si O O Si O Si Si O Hf O O Hf Hf Hf O O Hf Hf O O O O Hf O O O O Hf Hf Hf Hf Hf O O O O Hf Hf O O O Hf O Hf O O O Hf Hf O O Hf O O Hf O Hf O O O Hf Hf O O O O O O Hf O O O O O O O O O O Na O Na O O Mo Mo O O O O O Na Na Na O Na", "tags": "01101110110101000101001000100111001000011100110111111101000100000100111121112212122111121122111111222112222212221121222222121221111122122212111111111111111111111", "positions_angstrom": [[2.528, 2.356, 7.872], [2.687, 7.674, 11.069], [9.616, 0.912, 10.435], [9.384, 2.866, 5.599], [2.567, 2.47, 12.499], [1.26, 4.734, 11.415], [9.442, 7.204, 14.959], [5.701, 1.542, 8.257], [4.288, 2.318, 10.504], [1.554, 7.932, 9.959], [9.777, 0.232, 5.869], [0.362, 6.984, 10.446], [1.121, 2.605, 8.646], [9.76, 1.304, 12.026], [4.651, 5.591, 5.329], [5.046, 5.304, 8.483], [5.757, 1.38, 6.644], [9.914, 9.917, 9.861], [10.267, 6.33, 7.684], [8.272, 1.489, 12.702], [6.161, 8.542, 7.987], [0.676, 4.146, 8.489], [6.827, 10.05, 11.927], [8.3, 8.687, 6.317], [2.06, 7.514, 8.47], [2.782, 2.344, 6.253], [6.112, -0.023, 15.869], [6.246, 7.569, 5.544], [6.214, 5.723, 7.452], [9.062, 8.994, 10.871], [0.982, 9.456, 9.956], [10.38, 5.635, 11.149], [2.756, 3.814, 5.565], [6.211, 10.37, 6.17], [6.853, 1.9, 10.499], [10.495, 1.789, 7.804], [9.468, 9.701, 8.323], [2.093, 6.323, 6.16], [4.251, 1.66, 6.031], [4.601, 9.114, 10.163], [1.408, 2.319, 10.191], [6.838, 7.82, 10.429], [6.706, 8.83, 6.49], [8.045, 3.649, 6.185], [6.837, 1.192, 11.958], [4.432, 4.238, 12.468], [3.29, 5.213, 6.148], [7.88, 7.809, 12.88], [10.394, 2.794, 12.241], [4.81, 6.62, 9.377], [4.278, 2.731, 12.087], [5.679, 4.034, 9.255], [0.328, 0.303, 12.65], [9.655, 5.88, 12.545], [1.117, 7.121, 7.199], [5.174, 1.27, 15.744], [1.428, 1.684, 5.604], [7.371, 4.934, 5.357], [9.78, 4.975, 8.451], [1.335, 3.114, 11.59], [6.162, 5.963, 5.846], [6.855, 2.518, 6.209], [9.676, 9.382, 6.752], [8.59, 4.231, 7.625], [10.389, 1.69, 6.173], [5.58, 8.058, 9.432], [3.717, 4.89, 7.678], [0.492, 8.458, 6.507], [7.637, 8.67, 11.524], [9.355, 5.043, 10.024], [5.617, 2.452, 9.583], [8.705, 6.597, 13.649], [3.398, 9.034, 23.67], [5.177, 6.251, 19.332], [1.156, 8.271, 19.18], [4.972, 8.133, 12.833], [1.649, 2.634, 23.24], [1.649, 7.883, 23.238], [2.374, 1.549, 16.601], [6.9, 6.594, 23.606], [3.359, 5.316, 20.075], [3.398, 5.219, 22.139], [5.149, 7.882, 23.238], [2.111, 10.16, 17.186], [6.971, 1.834, 18.292], [1.126, 1.151, 15.124], [6.97, 5.158, 19.968], [-0.098, -0.031, 22.139], [2.389, 3.563, 15.853], [5.986, 2.695, 15.55], [-0.104, 3.784, 23.663], [5.148, 9.349, 21.85], [0.774, 2.45, 19.936], [5.139, 1.148, 19.459], [2.883, 9.334, 18.762], [6.633, 9.187, 17.629], [2.113, 0.484, 13.582], [7.779, 4.384, 17.293], [-0.1, 6.595, 23.606], [3.4, 1.344, 23.612], [1.649, 4.098, 21.848], [8.477, 0.96, 19.318], [8.244, 6.238, 16.335], [8.651, 9.353, 21.846], [1.651, 1.372, 21.658], [8.652, 6.624, 21.652], [8.649, 2.632, 23.233], [-0.1, 9.036, 23.664], [5.858, 3.456, 17.56], [6.896, 3.783, 23.659], [5.146, 1.37, 21.652], [6.9, 1.343, 23.603], [8.716, 4.793, 19.095], [1.776, 6.412, 19.434], [5.149, 6.621, 21.654], [3.58, 7.473, 18.872], [5.147, 2.633, 23.233], [8.648, 4.101, 21.845], [8.654, 1.373, 21.65], [-0.102, 5.218, 22.138], [1.651, 6.62, 21.655], [6.899, -0.034, 22.137], [1.597, 5.854, 17.464], [3.399, 3.786, 23.666], [1.851, 5.986, 14.57], [6.898, 5.218, 22.138], [3.399, -0.032, 22.144], [0.15, 5.022, 19.975], [2.454, 9.018, 13.318], [6.985, 7.744, 16.293], [5.234, 5.334, 17.585], [3.327, 0.28, 20.066], [1.652, 9.347, 21.846], [8.65, 7.885, 23.234], [6.835, 0.091, 20.093], [3.399, 6.593, 23.61], [-0.101, 1.344, 23.61], [5.146, 4.099, 21.844], [6.433, 7.766, 18.994], [6.899, 9.034, 23.663], [4.858, 9.911, 18.254], [8.501, 9.871, 18.085], [9.149, 6.478, 18.096], [3.707, 0.244, 12.076], [8.694, 8.035, 19.788], [7.705, 5.508, 14.351], [8.411, 3.127, 15.068], [5.574, 1.861, 12.746], [9.418, 2.838, 19.182], [1.355, 5.008, 15.896], [3.761, 8.981, 11.959], [4.93, 3.068, 19.266], [4.416, 1.733, 17.182], [3.771, 1.038, 14.888], [10.135, 4.599, 15.796], [-0.052, 0.601, 19.966], [5.676, 4.569, 14.207], [6.444, 8.865, 14.388], [0.02, 8.98, 17.186], [1.691, 2.369, 18.317], [3.003, 5.92, 12.608]]}, "run_times": ["melt and quench of 2 cells with the learned potential PET-MAD, 64 runs (161 atoms): 1,928 to 7,036 s each on 4 vCPUs (AMD EPYC, Intel Xeon).", "r²SCAN relaxation, 127 runs (161 atoms): 103 to 718 s each on 16 vCPUs (AMD EPYC, Intel Xeon).", "HSE06 single point, 4 runs (161 atoms): 745 to 790 s each on 16 vCPUs (AMD EPYC, Intel Xeon)."]}